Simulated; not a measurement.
{"formula": "SrCaPt", "space_group": "Pnma", "property": "relaxed structure and formation energy", "method": {"name": "r²SCAN", "program": "our DFT code", "known_error": "On alloys and other crystals with few anions or none in our tests, it missed measured formation enthalpies by 0.05 eV per atom and volumes by 1.5% on average. Its competing phases and elements may have used any of our builds. Put on one zero, their energies agreed within 0.13 meV per atom in nine of ten, but about one magnetic run in fifty ended in another state."}, "notes": ["A learned potential took the relaxation's first steps, and DFT finished it. No distortion of lower symmetry was looked for, except any that an order of spins or orbitals brings, so the crystal may be unstable against one.", "The values with spin–orbit coupling rest on a further run, with no atom moved. All the others leave it out. In our tests on six compounds, our DFT code and VASP differed by 0.01 eV per atom on average in the coupling's effect on the formation energy.", "The hull is built from a list of measured and predicted phases of these elements, in the same method. Most of those were relaxed by a learned potential and then loosely by DFT, which in a few left the potential's cell as it was.", "In our tests the cohesive energies of 22 transition metals missed by 0.4 eV per atom on average, and a compound carries its elements' errors in proportion.", "The states at the Fermi level are averaged over about 0.1 eV.", "The formation energy is relative to fcc Sr (ferromagnetic in r²SCAN, unlike the real metal; the moments lower that metal by about 8 meV per Sr atom), fcc Ca and fcc Pt.", "Our list of phases has no other structure of this formula, so none was compared."], "values": {"formation_energy_eV_per_atom": -0.776, "energy_above_hull_meV_per_atom": 0, "cohesive_energy_eV_per_atom": 3.96, "band_gap_eV": 0.0, "states_at_fermi_level_per_eV_per_atom": 0.29, "unenhanced_sommerfeld_coefficient_mJ_per_K2_per_mol_of_atoms": 0.69, "density_g_per_cm3": 6.3, "volume_Å3_per_atom": 28.36, "magnetic_order": "none", "formation_energy_with_spin_orbit_eV_per_atom": -0.742, "band_gap_with_spin_orbit_eV": 0.0, "states_at_fermi_level_with_spin_orbit_per_eV_per_atom": 0.28, "dimensions_of_bonding": 3, "is_polar": false, "nearest_neighbours_Å": {"Ca–Pt": 2.96, "Sr–Pt": 3.34}, "neighbours": {"Sr": "5 Pt (3 at 3.34 and 2 at 3.40 Å), 6 Ca (2 at 3.61, 2 at 3.64 and 2 at 3.77 Å) and 2 Sr at 3.93 Å", "Ca": "4 Pt (2 at 2.96, 1 at 3.02 and 1 at 3.07 Å), 2 Ca at 3.47 Å and 6 Sr (2 at 3.61, 2 at 3.64 and 2 at 3.77 Å) [distorted cuboctahedron]", "Pt": "4 Ca (2 at 2.96, 1 at 3.02 and 1 at 3.07 Å) and 5 Sr (3 at 3.34 and 2 at 3.40 Å)"}, "lowest_mixture_of_other_formulas": [{"formula": "Sr7Pt3", "space_group": "Pnma", "share_of_atoms": 0.476, "formation_energy_eV_per_atom": -0.664, "structure_is_from": "the Materials Project"}, {"formula": "Ca3Pt2", "space_group": "R-3", "share_of_atoms": 0.333, "formation_energy_eV_per_atom": -0.911, "structure_is_from": "the Materials Project"}, {"formula": "Ca7Pt3", "space_group": "Pnma", "share_of_atoms": 0.191, "formation_energy_eV_per_atom": -0.769, "structure_is_by_analogy": true}], "energy_above_that_mixture_meV_per_atom": -9}, "structure": {"cell": {"a": 8.003, "b": 4.597, "c": 9.25}, "sites": [["Sr", "4c", 0.0265, 0.25, 0.1711], ["Ca", "4c", 0.1432, 0.25, 0.566], ["Pt", "4c", 0.2715, 0.25, 0.8789]], "relaxed_in": "r²SCAN", "before_relaxation": {"source": "a guess, made by putting other elements into another crystal's structure, and relaxing or resizing it with learned potentials", "space_group": "Pnma", "cell": {"a": 7.952, "b": 4.642, "c": 9.232}, "sites": [["Sr", "4c", 0.0282, 0.25, 0.1696], ["Ca", "4c", 0.1412, 0.25, 0.5663], ["Pt", "4c", 0.2688, 0.25, 0.8804]]}}, "notes_on_the_results": {"notes": ["The relaxed crystal is itself among the listed phases, one built by analogy with a form of SrMgPt.", "No lower state came from starting with parallel spins.", "It has no gap, as the valence and conduction bands overlap, by at least 0.68 eV.", "With spin–orbit coupling it has no gap, as the valence and conduction bands overlap by at least 0.53 eV. Without it there is none, as they overlap by at least 0.68 eV. The two overlaps come from different k-points, so a change in them needn't all be the coupling's."]}, "run_times": {"relaxation_and_ground_state": ["The learned potential PET-MAD, first guess at the structure, which DFT may not use (12 atoms): 12 s on 4 vCPUs (AMD EPYC).", "Our DFT code, r²SCAN single point, 4 runs (12 atoms): from 13 s (108 k-points, light settings) to 27 s (108 k-points, spin-polarised, light settings) on 4 vCPUs (AMD EPYC), summing to 90 s.", "Our DFT code, r²SCAN single point (12 atoms, 270 k-points): 12 s on 16 vCPUs (AMD EPYC).", "Our DFT code, r²SCAN relaxation (12 atoms, 108 k-points, 4 steps): 11 s on 16 vCPUs (AMD EPYC).", "Our DFT code, r²SCAN single point with band energies, 4 runs (12 atoms, 144 k-points): from 12 s (bands at 57 k-points) to 24 s (bands at 407 k-points) on 16 vCPUs (AMD EPYC), summing to 66 s.", "Our DFT code, r²SCAN single point with density of states (12 atoms, 72 k-points, 576-point k-mesh for the density of states): 17 s on 16 vCPUs (AMD EPYC).", "Our DFT code, r²SCAN+SOC single point with density of states (12 atoms, 72 k-points, 576-point k-mesh for the density of states): 50 s on 16 vCPUs (AMD EPYC).", "Our DFT code, r²SCAN+SOC single point with band energies (12 atoms, 72 k-points, bands at 16 k-points): 19 s on 16 vCPUs (AMD EPYC).", "Together these used 53 vCPU-minutes."]}}